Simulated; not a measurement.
{"material": "amorphous Si₅₈Al₂₄Sr₁₁B₇ oxide", "family": "silicate glasses and oxynitrides", "design": {"base": "Si", "second": "Sr", "second_percent": 11, "third": "B", "third_percent": 7, "fourth": "Al", "fourth_percent": 24, "nitrogen": 0}, "nominal_atomic_percent": {"Al": 8.78, "B": 2.56, "O": 63.44, "Si": 21.21, "Sr": 4.02}, "method": "The learned potential PET-MAD-S 1.6 cooled 6 melts of about 99 atoms (starting temperature 4100 to 4400 K) at 110 to 120 K/ps, with its pressure corrected to DFT's, to 45% of their starting temperature, and then to 300 K in a few ps. r²SCAN+rVV10 then relaxed each glass's atoms and volume at 0 K. Springs kept the hot anions from pairing. So fast a quench leaves more disorder than a real glass has, and the composition may really crystallise or unmix. VASP then calculated the cells in r²SCAN+rVV10 at one k-point, without spin. A cell counts as relaxed if no force is over 0.15 eV/Å. A learned potential proposes how the ions follow a strain or a field, and directions in which it slides are pinned. That can leave one cell's modulus a fifth too high. The moduli are Voigt's averages, an upper bound. Neighbours are counted within 1.32 times the cation's usual distance to its three nearest anions, and their means are over the cations. The mean bond length averages each kind of bond's median. The formation energy is from the elements' crystals and molecules, whose runs had their own cutoff and k-meshes, with no correction. The electrons' responses are plain r²SCAN's. The spectrum is of independent electrons on a finer mesh, with the empty bands raised by HSE06's shift. Tauc's line is fitted where α is 30,000 to 200,000 per cm, and no gap is given where it ends well below the cells' lowest transitions. The index is at 633 nm, from ε∞ in a finite field, with that spectrum's dispersion.", "check_against_measurements": {"summary": "Against measurements on dense films and bulk glasses of oxides and oxynitrides, this method's mean error, and its root-mean-square error in a change, were: density 1% low and 5% (45 cases); Young's modulus 18% low and 21% (29 cases); index 1% high and 3% (34 cases); dielectric constant κ 3% low and 37% (76 cases); Tauc gap 13% low and 23% (31 cases, and 1 with no value). Over amorphous materials of all sorts, they were 1% high and 2% for 50 bond lengths, and 1% high and 13% for 53 coordination numbers. No formation energy or thermal conductivity was compared.", "properties": {"density": {"bar": "met", "least_change_taken_as_resolved": "12%"}, "Young's modulus": {"bar": "missed, with an error in a change of 21% (23% among films), against a bar of 11% and 64% for predicting no change", "least_change_taken_as_resolved": "26%"}, "refractive index": {"bar": "missed, with an error in a change of 4.1% among films, against a bar of 3.5% and 19% for predicting no change", "least_change_taken_as_resolved": "7%"}, "dielectric constant κ": {"bar": "missed, with an error in a change of 37% (45% among films), against a bar of 15% and 90% for predicting no change", "least_change_taken_as_resolved": "57%"}, "Tauc gap": {"bar": "missed, with an error in a change of 23%, against a bar of 9% and 39% for predicting no change", "least_change_taken_as_resolved": "26%"}, "mean bond length": {"bar": "missed, with an error in a change of 2.7% among films, against a bar of 2% and 22% for predicting no change", "least_change_taken_as_resolved": "4%"}, "mean coordination number": {"bar": "missed, with an error in a change of 13% (15% among films), against a bar of 10% and 69% for predicting no change", "least_change_taken_as_resolved": "17%"}}}, "density_g_per_cm3": {"mean": 2.615, "standard_error": 0.025, "cells": 6}, "youngs_modulus_gpa": {"mean": 65.438, "standard_error": 2.006, "cells": 6}, "refractive_index": {"mean": 1.529, "standard_error": 0.002, "cells": 4}, "static_dielectric_constant": {"mean": 5.988, "standard_error": 0.286, "cells": 4}, "tauc_gap_ev": {"mean": 6.881, "standard_error": 0.023, "cells": 4}, "mean_coordination": {"mean": 4.28, "standard_error": 0.032, "cells": 6}, "mean_bond_length_angstrom": {"mean": 1.827, "standard_error": 0.006, "cells": 6}, "formation_energy_ev_per_atom": {"mean": -3.045, "standard_error": 0.006, "cells": 6}, "reuss_lower_bound_on_youngs_modulus_gpa": 58.797, "neighbours": {"Al": {"O": {"number": 4.115, "median_distance_angstrom": 1.757}}, "B": {"O": {"number": 3.0, "median_distance_angstrom": 1.374}}, "O": {"Al": {"number": 0.566, "median_distance_angstrom": 1.757}, "B": {"number": 0.127, "median_distance_angstrom": 1.374}, "Si": {"number": 1.333, "median_distance_angstrom": 1.623}, "Sr": {"number": 0.442, "median_distance_angstrom": 2.666}}, "Si": {"O": {"number": 4.0, "median_distance_angstrom": 1.623}}, "Sr": {"O": {"number": 6.958, "median_distance_angstrom": 2.666}}}, "spectrum": {"note": "Near and below the gap it includes the defect states that so fast a quench leaves.", "photon_energy_ev": [5.9, 6.4, 6.9, 7.4, 7.9, 8.4, 8.9, 9.4, 9.9], "epsilon_2": [0.005, 0.019, 0.045, 0.094, 0.21, 0.401, 0.702, 0.973, 1.341]}, "notes_on_the_results": {"remarks": ["HSE06's highest filled and lowest empty levels at Γ, which may be a defect's, lie 5.51, 5.98, 5.78, 5.59 eV apart in the cells. It puts the six levels on each side of the gap 1.11 eV further apart, on average, than r²SCAN does.", "Tauc's line is fitted to the cells' mean r²SCAN spectrum of independent electrons, raised by that much, where α is 30,000 to 200,000 cm⁻¹. α first reaches 10,000 cm⁻¹ at 7.00 eV and 100,000 cm⁻¹ at 8.45 eV.", "The cells' own indices are 1.524, 1.528, 1.532, 1.530, and those cells' mean density is 2.621 g/cm³."]}, "run_times": ["melt and quench on the learned potential PET-MAD-S 1.6 (with VASP's single points, to correct its pressure), 6 runs (96 to 101 atoms): 4,794 to 9,386 s each on 4 vCPUs (AMD EPYC).", "r²SCAN+rVV10 relaxation in VASP, 6 runs (96 to 101 atoms): 223 to 1,555 s each on 16 vCPUs (AMD EPYC, Intel Xeon).", "r²SCAN response to a field in VASP, 4 runs (96 to 101 atoms): 1,153 to 2,056 s each on 16 vCPUs (AMD EPYC).", "r²SCAN+rVV10 force constants in VASP, 4 runs (96 to 101 atoms): 466 to 943 s each on 16 vCPUs (AMD EPYC, Intel Xeon).", "r²SCAN+rVV10 elastic constants in VASP, 6 runs (96 to 101 atoms): 745 to 1,012 s each on 16 vCPUs (AMD EPYC, Intel Xeon).", "HSE06 levels in VASP, 4 runs (96 to 101 atoms): 112 to 169 s each on 16 vCPUs (AMD EPYC, Intel Xeon).", "r²SCAN optical spectrum in VASP, 4 runs (96 to 101 atoms): 430 to 806 s each on 16 vCPUs (AMD EPYC, Intel Xeon)."]}